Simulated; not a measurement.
{"formula": "CrNbO4", "space_group": "P2/c", "property": "magnetic ordering temperature, exchange couplings and magnons", "method": {"name": "r²SCAN+U (U = 1 eV on Cr) fit to collinear orders' energies, with a classical Monte Carlo", "program": "The DFT code and UppASD 6.0.2", "known_error": "On oxides and fluorides with a U it was mostly too low, and came within a quarter of the measured ordering temperature for 7 of 9 in our first test but only 1 of 11 in a second, where it gave 0.1 to 2 times the measured one, and it was far too high for a ferromagnetic iodide."}, "notes": ["The couplings are from the energies of collinear orders, with the relaxed crystal held. 21 runs were made, in cells of up to 24 atoms. The k-meshes have 36 to 72 points.", "The magnons are from linear spin-wave theory without anisotropy.", "The Curie–Weiss temperature is much rougher than an ordering temperature, and can have the wrong sign where couplings compete.", "A coupling's neighbours are the number of such pairs that an atom of its first site has, on average.", "With the same couplings, quantum spins S would have mean-field and Curie–Weiss temperatures (S + 1)/S times as large as these classical ones.", "With a U the couplings and magnons may still be too strong. Classical spins order too low, which can hide that in the temperature.", "The remaining notes are on the crystal's structure and ground state.", "In our tests on oxides, the gap in r²SCAN with a U missed measured ones by 0.5 eV on average, and was about as often too wide as too narrow.", "r²SCAN+U can choose the wrong magnetic order, or give one to a crystal that really has none."], "structure": {"cell": {"a": 4.594, "b": 5.578, "c": 5, "beta": 91.07}, "sites": [["Cr", "2e", 0, 0.1505, 0.25], ["Nb", "2f", 0.5, 0.6783, 0.25], ["O", "4g", 0.2289, 0.1138, 0.9196], ["O", "4g", 0.2729, 0.3855, 0.4206]], "relaxed_in": "r²SCAN+U (U = 1 eV on Cr)", "starting_structure": "a calculated one from the Alexandria database"}, "values": {"neel_temperature_K": 21, "mean_field_temperature_K": 34, "curie_weiss_temperature_K": 15, "model_keeps_the_order": true, "magnon_bandwidth_meV": 9.4, "fastest_magnon_speed_km_per_s": 1.2, "slowest_magnon_speed_km_per_s": 0.93, "mean_spins_with_what_they_induce_μB": {"Cr": 3.0}, "chief_couplings": [{"pair": "Cr–Cr", "distance_Å": 3.01, "neighbours": 2, "spins": "parallel", "J_meV": 2.85}, {"pair": "Cr–Cr", "distance_Å": 4.59, "neighbours": 2, "spins": "opposed", "J_meV": -0.59}, {"pair": "Cr–Cr", "distance_Å": 4.63, "neighbours": 2, "spins": "parallel", "J_meV": 0.06}, {"pair": "Cr–Cr", "distance_Å": 5.0, "neighbours": 2, "spins": "parallel", "J_meV": 0.35}, {"pair": "Cr–Cr", "distance_Å": 5.58, "neighbours": 2, "spins": "parallel", "J_meV": -0.15}, {"pair": "Cr–Cr", "distance_Å": 6.49, "neighbours": 2, "spins": "opposed", "J_meV": -0.56}, {"pair": "Cr–Cr", "distance_Å": 6.73, "neighbours": 2, "spins": "opposed", "J_meV": 0.12}, {"pair": "Cr–Cr", "distance_Å": 7.23, "neighbours": 4, "spins": "opposed", "J_meV": -0.1}]}, "ground_state": {"method": "r²SCAN+U", "program": "dft", "energy_above_hull_meV_per_atom": 0, "magnetic_order": "antiferromagnetic"}, "notes_on_the_results": {"notes": ["They are fitted to E = −Σ J e·e over pairs of unit vectors, so a positive J favours parallel spins. There are 10 couplings, out to 7.5 Å, which take in those of longer bonds. Of the couplings, 2 are too small to tell from none, and taken as none. The fit has no separate term for 3 bonds within that reach, the shortest at 5.53 Å, so their couplings are either missing or taken in by others. The fit misses the energies by 0.05 meV per spin, where those energies span 7.5 meV per spin.", "All of one atom's couplings add up to: Cr +8.67 meV. In such a sum each counts as positive where it favours this order. In the model, parallel spins lie 2.5 meV per spin above this order, with the structure held.", "In the model this order is stable against every small turn, so no spiral, canting or other order lies lower."]}, "run_times": {"this_property": ["r²SCAN+U single point, 14 runs (spin-polarised): from 12 s (12 atoms, 72 k-points) to 37 s (24 atoms, 36 k-points) on 4 vCPUs (AMD EPYC), summing to 5.4 min.", "r²SCAN+U single point, 7 runs (24 atoms, spin-polarised): from 7 s to 15 s (both of those: 40 k-points) on 16 vCPUs (AMD EPYC), summing to 76 s.", "UppASD, classical Heisenberg Monte Carlo temperature scan with the model's ground state and spin waves (4 spins and 36 couplings per cell, supercells of some thousands of spins): 20 s on 16 vCPUs (AMD EPYC).", "Together these used 47 vCPU-minutes."]}}